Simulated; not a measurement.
{"step": "Co(CH2CHCH2)* → Co* + CH2CHCH2*", "covered_by": "Si*, 18 in the cell, or 15.4 a nm²", "face": "CoSi(100)", "about": "Part of a network of reactions for the thermal atomic layer deposition of CoSi on itself. The slab was cut from the crystal at rev-vdW-DF2's lattice (a = 4.419 Å), and is 7.5 Å thick, with its lowest 50% of atoms held and Co and Si outermost. In rev-vdW-DF2 it had the lowest surface energy, by only 1 to 3%, of 29 endings of 6 low-index faces that aren't polar, each in its smallest cell, at chemical potentials midway between those of the film's equilibria with its two neighbouring solids. In rev-vdW-DF2's tests of this slab with Cl, CO and an adatom, a finer k-mesh than the energies' moved an energy of adsorption by up to 0.008 eV (0.5%), a wider cell (where the site was the same) by 0.005 eV (0.3%), and more held layers by 0.01 eV (0.7%), where the percentages are of those energies' mean size. The clean slab has no moment in rev-vdW-DF2, but r²SCAN+rVV10 has a magnetic state that is 20 meV an atom lower, which isn't used.", "method": "Plane-wave PAW DFT in our DFT code. rev-vdW-DF2 made the structures and vibrations, from starts that learned potentials proposed, and r²SCAN+rVV10, optB88-vdW and RPBE are single points on those structures. optB88-vdW is close kin to rev-vdW-DF2, so their agreement shows little. RPBE has no dispersion, so it binds large fragments too weakly, to the slab and to each other. A star marks what is adsorbed. Energies are electronic, with no zero-point energy unless they say so. PET-MAD ran with D3 dispersion. The slab is Co48Si48, with its lowest 48 atoms held, in a cell of 1.17 nm² by 27.5 Å, with a dipole correction. Its k-mesh is 2×2 shifted for structures and 3×3 for energies, which are extrapolated from a Gaussian smearing of 0.2 eV. Each energy had a search for lower electronic states. rev-vdW-DF2's also tested for a magnet, and the other methods have spin only where it found one. In a bond or a structure the slab's atoms are marked (s) and the layer's (l), and z is from the slab's highest atom under the layer alone. Atoms count as bonded within 1.22 times the sum of their covalent radii plus 0.1 Å, and hollows of different stacking aren't told apart. Wavenumbers are with the slab held still, so by the reduced mass the stretch of a bond to one of its atoms is too low, by up to about half where that atom is much the lighter. The layer is held still too, so the stretch of a heavy atom's bond to one of its light atoms can be several times too low. The layer serves as the surface. Its atoms stay near their places in the lowest arrangement found in which all touch the slab, and none of the slab's moves by over about 1.8 Å. Each energy is taken against that layer alone. Whatever the equation names is added to the whole layer. Whether such a layer would form, or last at a process's temperature, isn't tested here. Each reactant and product is at its lowest found, in a cell of its own with the whole layer.", "the_layer_alone_in_rev-vdW-DF2": {"copies_by_their_bonds": {"Si to 1 Co and 1 Si": 10, "Si to 1 Co and 2 Si": 2, "Si to 2 Co and 2 Si": 2, "Si to 2 Co and 3 Si": 2, "Si to 2 Co and 1 Si": 1, "Si to 1 Co": 1}, "contacts_of_bonding_length_between_copies": {"Si–Si": 27}}, "search": "The learned potential PET-MAD began 32 scans, and refined the lowest. DFT tried 3 of its lowest paths, and a lower one may exist. Moves between sites are taken to be faster than the step.", "known_errors": ["Against 15 barriers of small molecules on Ru, Rh, Ir and NiAl, derived from measurements (three are those of functionals that match molecular beams, one of them RPBE), the mean absolute error was 0.41 eV (46% of the mean size) in rev-vdW-DF2, 0.50 (55%) in r²SCAN+rVV10, 0.35 (39%) in optB88-vdW and 0.16 (18%) in RPBE. On average rev-vdW-DF2 put the 7 from the gas 0.56 eV (77%) too low, the 5 splittings on the surface 0.29 eV (31%) too low and the 3 recombinations 0.28 eV (22%) too high. In rev-vdW-DF2, 29 differences between them of over 0.2 eV (0.87 on average) were 58% off, and 86% had the right sign. So rev-vdW-DF2 missed our pass mark (0.2 eV and 25%, with differences under 50% off and 85% right in sign). RPBE met it. Trends between faces are barely tested. No measured case had a halogen, a precursor or a large ligand, or was on Mo or a silicide.", "In all 26 whole reactions that were checked against tabulated enthalpies (of metal halides, carbonyls and RuO₄), all four methods put the way from the gaseous precursor to the film too far uphill, by a mean 1.6 to 1.9 eV a molecule (47% to 57% of the mean size). Their spread doesn't show this error, and how it's shared among the steps is unknown.", "That check is of clean faces. Among spectators only two values were checked, water's binding among O on Ru and CO's barrier to burning among O on Rh (with 0.44 of a layer, against the measured 0.5), and the mean absolute error was 0.18 eV (20% of the mean size) in rev-vdW-DF2, 0.33 (37%) in r²SCAN+rVV10, 0.18 (21%) in optB88-vdW and 0.27 (30%) in RPBE. These are too few for a pass.", "A lower arrangement may exist. A fragment that is no step's reactant has seldom had such a start.", "Of 161 random states and tops on covered faces, a search twice as long from another seed found one lower by over 0.1 eV for 29 (18%), by 1.12 eV at most, and only a higher one for 25. It found one for 1 of the 2 that had none.", "In 14 random cases with no spin in the narrower cells, VASP's r²SCAN+rVV10 gave the saddles' heights over their two ends within 0.008 eV of this program's on average (1.0% of their mean size), and 0.04 eV at worst."], "outcome": "The top is a saddle that was converged on DFT's forces, with a negative curvature along its mode. DFT relaxations from its two sides gave the structures before and after it. Those could stop at 0.05 eV/Å, so either may be a shelf and no true minimum.", "top_above_the_reactants_eV": {"covered": {"rev-vdW-DF2": 0.91, "r²SCAN+rVV10": 1.02, "optB88-vdW": 0.95, "RPBE": 0.85, "range": "0.17 eV, 18% of their mean size (0.11 eV without RPBE)"}, "clean": {"rev-vdW-DF2": 1.18, "optB88-vdW": 1.12, "RPBE": 1.06}}, "top_above_the_products_eV": {"covered": {"rev-vdW-DF2": 2.17, "r²SCAN+rVV10": 2.42, "optB88-vdW": 2.2, "RPBE": 1.61, "range": "0.81 eV, 39% of their mean size (0.25 eV without RPBE)"}, "clean": {"rev-vdW-DF2": 0.59, "optB88-vdW": 0.58, "RPBE": 0.55}}, "reaction_energy_eV": {"covered": {"rev-vdW-DF2": -1.26, "r²SCAN+rVV10": -1.4, "optB88-vdW": -1.25, "RPBE": -0.77, "range": "0.63 eV, 54% of their mean size (0.15 eV without RPBE)", "signs": "agree"}, "clean": {"rev-vdW-DF2": 0.59, "r²SCAN+rVV10": 0.75, "optB88-vdW": 0.54, "RPBE": 0.51}}, "rise_of_the_top_from_the_clean_face_eV": {"rev-vdW-DF2": -1.11, "optB88-vdW": -1.04, "RPBE": -1.2, "range": "0.16 eV, 14% of their mean size (0.07 eV without RPBE)", "signs": "agree"}, "rates": {"about": "By transition-state theory, at kT/h over the highest in free energy of the top and the two sides, with no tunnelling, diffusion or count of equivalent paths. Where two fragments meet, a constant is per site, and is to be multiplied by both coverages. The adsorbate's atoms vibrate harmonically on a rigid slab, with imaginary modes and those under 50 cm⁻¹ raised to that, which understates the entropy of what is loosely bound. They leave out the layer's own vibrations and the entropy of its arrangements.", "°C": [200, 300, 400], "forward": {"rev-vdW-DF2_zero_point_change_to_the_top_eV": -0.02, "rev-vdW-DF2_prefactor_over_the_top_at_300_°C_per_s": "1.4e+13", "log10_rate_constant_per_s": {"rev-vdW-DF2": [3.6, 5.3, 6.5], "r²SCAN+rVV10": [2.5, 4.4, 5.7], "optB88-vdW": [3.2, 4.9, 6.2], "RPBE": [4.3, 5.9, 7.0], "range": [1.8, 1.5, 1.3], "range_without_RPBE": [1.1, 0.9, 0.8]}}, "backward": {"rev-vdW-DF2_zero_point_change_to_the_top_eV": -0.04, "rev-vdW-DF2_prefactor_over_the_top_at_300_°C_per_s": "1.8e+14", "log10_rate_constant_per_s": {"rev-vdW-DF2": [-8.6, -4.5, -1.6], "r²SCAN+rVV10": [-11.2, -6.6, -3.4], "optB88-vdW": [-8.9, -4.8, -1.8], "RPBE": [-2.6, 0.4, 2.6], "range": [8.6, 7.0, 6.0], "range_without_RPBE": [2.6, 2.1, 1.8]}}}, "in_rev-vdW-DF2": {"apart": {"Co(CH2CHCH2)*": "Co to 5 Si; C to 1 Si", "Co*": "Co to 2 Co and 6 Si", "CH2CHCH2*": "C to 1 Si (×3)"}, "along_the_path": {"before": {"eV_against_the_top_on_the_structures_mesh": -0.25, "parting_Co1–C7_Å": 2.14, "bonded": "Co to 1 Co and 5 Si; C to 1 Si (×2)"}, "top": {"eV_against_the_top_on_the_structures_mesh": 0.0, "parting_Co1–C7_Å": 2.75, "bonded": "Co to 1 Co and 6 Si; C to 1 Si"}, "after": {"eV_against_the_top_on_the_structures_mesh": -1.22, "parting_Co1–C7_Å": 4.34, "bonded": "Co to 2 Co and 6 Si; C to 1 Si"}}, "at_the_top": {"bonds_to_the_slab_Å": {"Co1–Si(l)": [2.24, 2.29, 2.29, 2.36, 2.55], "Co1–Si(s)": [2.53], "Co1–Co(s)": [2.69], "C2–Si(l)": [1.92]}, "own_bonds_Å": {"C2–H3": 1.1, "C2–H4": 1.1, "C2–C5": 1.49, "C5–H6": 1.1, "C5–C7": 1.36, "C7–H8": 1.09, "C7–H9": 1.09}, "bader_charge_e": -0.96, "bader_charges_e": {"Co1": -0.37, "C2": -0.61, "H3": 0.03, "H4": 0.03, "C5": -0.06, "H6": 0.04, "C7": -0.08, "H8": 0.03, "H9": 0.04}, "work_function_eV": {"the_layer_alone": 4.58, "with_it": 4.14}, "moment_of_the_cell_μB": 0.45, "wavenumbers_cm-1": "128i 66 97 126 149 223 249 281 401 503 676 723 870 911 957 969 1040 1161 1272 1375 1407 1556 2962 3022 3039 3046 3136", "structure_Å": "Co1 0.00 0.00 2.05; C2 -0.26 1.90 4.68; H3 -0.97 2.47 5.30; H4 0.77 2.19 4.91; C5 -0.47 0.42 4.75; H6 -1.51 0.07 4.79; C7 0.52 -0.50 4.70; H8 1.57 -0.21 4.76; H9 0.30 -1.57 4.75; Si(s) -0.68 1.25 -0.05; Co(s) 1.48 0.36 -0.17; Si(l) 2.06 -0.88 1.89; Si(l) 2.02 1.53 1.70; Si(l) -0.34 -2.33 1.90; Si(l) -2.03 -0.65 1.23; Si(l) -0.65 2.06 2.81"}}, "doubts": ["Some of these results are doubtful; see the notes after them."], "notes_on_the_results": {"doubts": ["Co(CH2CHCH2)* moves an atom of the slab or the layer by 1.26 Å, so it doesn't simply lie on the face as that was cut.", "Co* moves distant atoms of the slab or the layer by up to 0.74 Å, so its energy may include a change of the face itself.", "Co* on the clean face has a moment, but r²SCAN+rVV10 would make the whole slab a magnet. So that method ran without spin, and its energy includes rev-vdW-DF2's change with spin, of -0.08 eV.", "CH2CHCH2* moves distant atoms of the slab or the layer by up to 1.03 Å, so its energy may include a change of the face itself.", "The top moves an atom of the slab or the layer by 1.03 Å, so it doesn't simply lie on the face as that was cut.", "The top has a moment, but r²SCAN+rVV10 would make the whole slab a magnet. So that method ran without spin, and its energy includes rev-vdW-DF2's change with spin, of -0.01 eV.", "The clean face's top has a moment, but r²SCAN+rVV10 would make the whole slab a magnet. So that method ran without spin, and its energy includes rev-vdW-DF2's change with spin, of -0.32 eV."]}, "run_times": ["a search for a fragment's layers with the learned potential PET-MAD (120 atoms): 4,148 s on 16 vCPUs (AMD EPYC).", "anneals by molecular dynamics, and relaxations with a learned potential, and not DFT (114 atoms): 152 s on one shared H100.", "relaxations with a learned potential, and not DFT (114 atoms): 2 s on one shared H100.", "rev-vdW-DF2 relaxation of a slab in our DFT code, 5 runs (114 atoms): 94 to 284 s each on 16 vCPUs (AMD EPYC, Intel Xeon).", "rev-vdW-DF2 single point on a slab in our DFT code, with a search for lower electronic states, 4 runs (114 to 123 atoms): 37 to 1,071 s each on 16 vCPUs (AMD EPYC, Intel Xeon).", "a search for a fragment's poses with the learned potential PET-MAD (123 atoms): 1,181 s on 16 vCPUs (AMD EPYC).", "a search for a step's saddles with the learned potential PET-MAD (123 atoms): 2,931 s on 16 vCPUs (AMD EPYC).", "rev-vdW-DF2 search for a saddle and its ends in our DFT code, with the learned potential PET-MAD choosing the steps (123 atoms): 3,445 s on 16 vCPUs (AMD EPYC).", "r²SCAN+rVV10 single point on a slab in our DFT code, with a search for lower electronic states, 2 runs (114 to 123 atoms): 428 to 432 s each on 16 vCPUs (Intel Xeon).", "optB88-vdW single point on a slab in our DFT code, with a search for lower electronic states (114 atoms): 168 s on 16 vCPUs (Intel Xeon).", "RPBE single point on a slab in our DFT code, with a search for lower electronic states (114 atoms): 49 s on 16 vCPUs (AMD EPYC).", "rev-vdW-DF2 single point on a slab in our DFT code, with a search for lower electronic states (123 atoms): 957 s on 32 vCPUs (Intel Xeon).", "optB88-vdW single point on a slab in our DFT code, with a search for lower electronic states (123 atoms): 986 s on 32 vCPUs (Intel Xeon).", "RPBE single point on a slab in our DFT code, with a search for lower electronic states (123 atoms): 868 s on 32 vCPUs (Intel Xeon).", "rev-vdW-DF2 force constants of an adsorbate by finite differences in our DFT code, 2 runs (123 atoms): 1,154 to 1,279 s each on 16 vCPUs (AMD EPYC)."]}